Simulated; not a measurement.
{"formula": "SiC", "space_group": "P6_3mc", "property": "point defect", "of": {"defect": "Cd on C's site", "site": ["C", "2b", "1/3", "2/3", 0.4381]}, "method": {"name": "r²SCAN supercell at one k-point, searched from several starting structures in PBEsol, corrected for its size, and set against HSE06's band edges, with the energies of the states that are stable or nearly so from a larger supercell of 184 atoms", "program": "VASP 6.6.1, with our DFT code for the band edges and the permittivity, and pydefect 0.10.1 for the correction", "known_error": "This sort of defect wasn't checked systematically, but donors' levels deeper than 0.1 eV were 0.4 eV from measured ones on average, and anion vacancies' 0.6 eV; formation energies were 0.5 eV off for Schottky and Frenkel pairs, nearly all in halides, and a like calculation of neutral oxygen vacancies was 0.8 eV off; those tests had no larger supercell."}, "notes": ["The remaining notes are on the crystal's structure and ground state.", "A crystal with this formula and space group has been made, but this one began from another, predicted structure, and needn't have the same arrangement of atoms.", "The gap in r²SCAN is typically 20 to 30% too narrow, by our tests."], "caution": "Some of these results are doubtful; see the notes after them.", "values": {"host_band_gap_eV": 3.14, "stable_charges": [4, 3, 2, 1, 0, -1], "further_charges_may_be_stable": true, "transition_levels": [{"charges": "+4/+3", "above_valence_band_eV": 0.55, "below_conduction_band_eV": 2.6}, {"charges": "+3/+2", "above_valence_band_eV": 1.1, "below_conduction_band_eV": 2.04}, {"charges": "+2/+1", "above_valence_band_eV": 1.56, "below_conduction_band_eV": 1.59}, {"charges": "+1/0", "above_valence_band_eV": 1.98, "below_conduction_band_eV": 1.16}, {"charges": "0/-1", "above_valence_band_eV": 2.75, "below_conduction_band_eV": 0.39}], "formation_energy_with_fermi_level_at_valence_band_top_eV": {"+4": 4.33, "+3": 4.88, "+2": 5.98, "+1": 7.54, "0": 9.51, "-1": 12.27, "-2": 15.45}, "formation_energy_with_fermi_level_in_mid_gap_eV": 9.11, "growth_for_these_energies": {"favours_the_defect": "most", "chemical_potentials_from_elements_at_0_K_eV": {"Cd": 0.0, "C": -0.6}, "in_equilibrium_with": ["elemental Cd", "elemental Si"]}, "unpaired_electrons": {"+4": 0, "+3": 1, "+2": null, "+1": null, "0": null, "-1": 1}, "capture_of_a_carrier": {"charge_before": 2, "captures": "electron", "zero_phonon_line_eV": 1.59, "relaxation_energy_eV": 0.22, "mean_phonon_energy_meV": 78, "huang_rhys_factor": 2.7, "classical_barrier_to_nonradiative_capture_eV": 2.18, "emission_peak_if_radiative_eV": 1.37, "emission_width_at_300_K_eV": 0.32}}, "structure": {"cell": {"a": 3.078, "c": 10.076}, "sites": [["Si", "2a", 0, 0, 0], ["Si", "2b", "1/3", "2/3", 0.2501], ["C", "2a", 0, 0, 0.1874], ["C", "2b", "1/3", "2/3", 0.4381]], "relaxed_in": "r²SCAN", "starting_structure": "a calculated one from the Alexandria database"}, "ground_state": {"method": "r²SCAN", "program": "our DFT code", "energy_above_hull_meV_per_atom": 0, "magnetic_order": "none"}, "notes_on_the_results": {"notes": ["Charges from +4 to −2 were calculated, in a supercell of 96 atoms whose images lie 10.1 Å apart. There, at one mean-value k-point, away from Γ, VASP relaxed 66 defect structures with PBEsol, and then, with r²SCAN, the best at each charge that the defect held. A relaxation stops, often at its first step in the second functional, once it is predicted to gain under 4 meV more in the first or 8 meV in the second, and that gain is counted. One that runs out of steps may have up to 50 meV left. The size correction (after Kumagai and Oba) uses a static permittivity of 9.8 to 10.4 by axis. Each of two sites of C had its own search through the charges. The numbers here are for the site C2, on which the defect costs least in r²SCAN, to within 0.05 eV, at a charge of 0.", "Aligned by the mean electrostatic potential, HSE06's valence-band top lies 0.49 eV below r²SCAN's, and its conduction-band bottom 0.04 eV above r²SCAN's, whose gap is 2.61 eV with the supercell's settings. Unless it is said below, a deep level stays put while those edges move, so its depth changes by that edge's shift.", "With r²SCAN, VASP also relaxed the states that are stable or nearly so in a larger supercell, of 184 atoms whose images lie 13.0 Å apart, and corrected them likewise. That changed their energies by −0.23 eV at +4, −0.17 eV at +3, −0.04 eV at +2, +0.02 eV at +1, −0.05 eV at 0, +0.02 eV at −1 and −0.10 eV at −2. The results include those changes, while the structures, the relaxation that follows a capture and any other state's energy are the first cell's. Counting from the valence-band top, the first cell alone gave (+4/+3) at 0.49 eV; (+3/+2) at 0.96 eV; (+2/+1) at 1.50 eV; (+1/0) at 2.05 eV; (0/−1) at 2.69 eV. A still larger cell might move (+3/+2) by up to as much again, either way.", "At a charge of −1, with one unpaired electron and 61% of the atoms' spin on one Cd and two Si, it has 4 Si at 2.25 Å, where C had 4 Si at 1.89 Å. At a charge of 0, with two unpaired electrons and 61% of the atoms' spin on one Cd and three Si, it has 4 Si at 2.24 to 2.28 Å, where C had 4 Si at 1.89 Å. At a charge of +1, with one unpaired electron and 54% of the atoms' spin on one Si and one Cd, it has 4 Si at 2.25 to 2.33 Å, where C had 4 Si at 1.89 Å. At a charge of +2, with two unpaired electrons and 53% of the atoms' spin on one Cd and two Si, it has 4 Si at 2.31 to 2.36 Å, where C had 4 Si at 1.89 Å. At a charge of +3, with one unpaired electron and 50% of the atoms' spin on one Si and one Cd, it has 4 Si at 2.32 to 2.40 Å, where C had 4 Si at 1.89 Å.", "At a charge of +2 the defect can capture an electron from the conduction-band bottom, which frees 1.59 eV. The atoms then move, by 1.0 amu^½ Å in mass-weighted distance, and give 0.22 eV to phonons, so the emission peaks at 1.37 eV. Of that relaxation, 0.09 eV is the correction for the cell's size, mostly for the ions' polarisation beyond it. The motion and its forces are only those within the cell. By the forces that set off that motion, the phonons' mean energy is 78 meV, and so the Huang–Rhys factor is 2.7. That makes the band 0.31 eV wide at half its height in the cold, and 0.32 eV at 300 K. The two states' parabolas cross 2.2 eV up, which is the classical barrier to capture without light. Any error in HSE06's gap passes into these energies. Stiff modes rule the phonons' mean energy, so the Huang–Rhys factor is a lower bound. In our tests in GaN, this method's emission peaks were 0.15 to 0.9 eV too low.", "The spin isn't settled, since in the first supercell, with no unpaired electrons the charge of +2 lies only about 0.06 eV higher than with two; and with three unpaired electrons the charge of +1 lies only about 0.01 eV higher than with one; and with no unpaired electrons the charge of 0 lies only about 0.07 eV higher than with two.", "The levels on the other site are only for information, and are from r²SCAN's energies in the first supercell, counted from HSE06's valence-band top. On C1 it costs 0.18 eV less in mid-gap, and has (+4/+3) at 0.75 eV; (+3/+2) at 1.35 eV; (+2/+1) at 1.74 eV; (+1/0) at 2.21 eV; (0/−1) at 2.74 eV.", "The supercell's shape and volume were held, and the strain around this Cd reaches its images, so the formation energies may be too high or too low.", "The size correction reaches 3.1 eV in the first supercell, so the energy at a charge of +4 and +3 is less sure. Its structure at a charge of +4 isn't described here, and may differ by bonds that are broken or made. No charge more positive than +4 was calculated, though it may reach one, so a level may be missing, and the formation energy too high. Each charge's spin was chosen at a k-point that splits degenerate levels, and in PBEsol unless another came close there, so a higher one may be the true one. Only the nearest neighbours are listed, so longer bonds may be left out. An element's sites are numbered in the order in which the structure lists them. HSE06 often makes so wide a gap too narrow, by a few tenths of an eV or, in the widest, by over 2 eV, so levels may lie further from one edge or both than is given, and one just inside the true gap may be missed. The edges' error also passes into the formation energies of charged states, and of those with a shallow or localised carrier.", "The functionals r²SCAN, HSE06 and DD-RSH-CAM agree that this defect can turn positive (a donor level) or negative (an acceptor level), but not on its charges: in r²SCAN it is stable at a charge of +4, +3, +2, +1, 0 and −1; in HSE06 and DD-RSH-CAM at +4, +3, +2, +1, 0, −1 and −2. A level counts here however deep it is, and needn't dope the crystal. Further charges may be stable in each. Of the levels that can be compared, (+4/+3) differs most: r²SCAN, HSE06 and DD-RSH-CAM put it 18%, 15% and 20% of the way up their gaps, and differ by 5% of the gap. These results aren't independent: each hybrid starts from r²SCAN's structures and spins and tries no other charge, and r²SCAN takes HSE06's band edges.", "Across a series of dopants on C's site in this crystal, r²SCAN, HSE06 and DD-RSH-CAM mostly agree on the trend of the levels that all three give as values. Among 26 dopants, 612 pairs of those levels have the same charges and lie at least 5% of the gap apart in some functional, and all three put 551 of these pairs in the same order. That leaves out any level that one of them doesn't settle, on which they may agree less. On whether a dopant can turn positive, negative, both or neither anywhere in the gap, they agree for 20 of the 24 whose stable charges all three give."]}, "run_times": {"this_property": ["Our DFT code, r²SCAN single point (8 atoms, 192 k-points): 10 s on 4 vCPUs (Intel Xeon).", "Our DFT code, HSE06 single point with band energies (8 atoms, 192 k-points, bands at 2 k-points): 10 s on 16 vCPUs (Intel Xeon).", "Our DFT code, r²SCAN single point with band energies (8 atoms, 300 k-points, bands at 4 k-points): 7 s on 4 vCPUs (Intel Xeon).", "Our DFT code, r²SCAN DFPT Γ-point phonons, permittivity and Born charges with their ground state (8 atoms, 192 k-points, further k-points of its own for the field's response): 13 s on 16 vCPUs (Intel Xeon).", "pydefect, finite-size charge corrections, 75 runs: 2 to 4 s each on 4 vCPUs, summing to 2.9 min.", "Its runs, timed or not, include those on the perfect crystal, and any on an element, but not those behind its hull of competing phases."]}}